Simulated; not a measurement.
{"title": "Later ligand exchange, on hydroxylated anatase TiO₂(001), with 4.7 terminal OH per nm²: first Ti(NEt₂)₄ binds at O–H and loses NEt₂ as HNEt₂; and in this step the grafted group loses NEt₂ as HNEt₂ to another O–H", "sort": "later ligand exchange", "process": "Steps of this sort occur in a precursor's half-cycle of atomic layer deposition. These molecules and this surface are one of many combinations that were calculated for comparison, and need not be a working process.", "equation": "O–H* + O–Ti(NEt₂)₃* → (O)₂Ti(NEt₂)₂* + HNEt₂", "notation": "A star marks what is bound to the surface. The atoms before a grafted atom count the surface's hydrogens that its ligands have taken, and it may be bonded to more. NEt₂ is diethylamido.", "surface": "hydroxylated anatase TiO₂(001), with 4.7 terminal OH per nm², carrying the product of O–H* + Ti(NEt₂)₄ → O–Ti(NEt₂)₃* + HNEt₂. Its Ti atom is bonded to one O of the face's own", "molecules": ["Ti(NEt₂)₄, tetrakis(diethylamido)titanium", "HNEt₂, diethylamine"], "series": [{"series": "on several surfaces: first Ti(NEt₂)₄ binds at X–H and loses NEt₂ as HNEt₂; and in this step the grafted group loses NEt₂ as HNEt₂ to another X–H", "what_changes": "the surface", "here": "hydroxylated anatase TiO₂(001), with 4.7 terminal OH per nm²"}, {"series": "on hydroxylated anatase TiO₂(001), with 4.7 terminal OH per nm²: first TiL₄ binds at O–H and loses L as HL; and in this step the grafted group loses L as HL to another O–H", "what_changes": "the ligand L", "here": "NEt₂"}, {"series": "on hydroxylated anatase TiO₂(001), with 4.7 terminal OH per nm²: Ti(NEt₂)₄ loses one NEt₂ after another, the first as it arrives from the gas", "what_changes": "the number of ligands already lost", "here": 1}], "method": {"slab": "The slab was cut from the bulk crystal, with 4 trilayers, of which the lowest 2 are held. Split water has opened every third row of its Ti–O–Ti bridges, at places that were sought with the learned potential PET-MAD and ranked in r²SCAN+rVV10. Its back has the same ending, which is held too. The cell has r²SCAN+rVV10's own lattice constants. The spacing of the opened rows is this cell's, and the slab leaves out the real clean face's reconstruction. One OH in six gives no hydrogen bond. For this record DFT relaxed all but the 63 held atoms of the slab's 171 (Ti₃₇C₁₂H₄₁N₃O₇₈), in a periodic cell of 11.33 by 11.33 Å at 90° (1.28 nm²) that is 30 Å high.", "dft": "Plane-wave PAW DFT in our DFT code, with a cutoff of 540 eV (around which the plane waves fade out), a 2×2 mesh of k-points shifted from Γ by 0.5 and 0.5 of a step, Gaussian smearing of 0.01 eV and a dipole correction. Each gas is one molecule in a box, at the same cutoff. Structures were converged on r²SCAN+rVV10's own forces, to 0.03 eV/Å unless a doubt says otherwise, by our optimiser, in which a learned potential only chooses the next point. Each energy is then a single point with a search for lower electronic states, magnetic ones included. The values in HSE06-D3(BJ), rev-vdW-DF2 and RPBE are such single points on r²SCAN+rVV10's structures, and not those methods' own minima or saddles. RPBE has no dispersion term, so can put a state that dispersion binds, as it does a large adsorbed molecule, far too high.", "search": "Paths were searched with the potential PET-MAD (PET-MAD-S 1.6, learned from r²SCAN without spin), with D3(BJ) added. From 30 choices of reacting atoms it relaxed 220 poses with the bonds half made, tried to climb from 32 of them to saddles, and drove the bonds from 20 other starts, and found 36 paths, repeats included. The choices were of these sorts: at an OH bonded to one Ti, with that group's own hydrogen; at an OH bonded to one Ti, with the proton of a neighbour, an OH bonded to one Ti; at an O atom bonded to three Ti, with the proton of a neighbour, an OH bonded to one Ti; at an O atom bonded to two Ti, with the proton of a neighbour, an OH bonded to one Ti. A second learned potential made 186 further searches for saddles. The path that is given began as the second potential's proposal. 6 of the lowest paths were then tried in DFT. The record gives one that runs downhill from the gas if there is one, and otherwise the lowest, preferring those without side reactions. Each saddle has a negative curvature in DFT, and was followed down on both sides. A lower path, or another reaction altogether, may exist.", "zero_point_terms": "They are harmonic, from the vibrations of 14 atoms at and around the reacting bonds, with all the others held. Each is for r²SCAN+rVV10's own states, and needn't suit a method whose value is between others. None is given for a value whose free molecule isn't wholly among those atoms.", "warnings": "The optimiser's points go through the program's interface for dynamics, which can warn of a trajectory's energy whenever the search jumps to an unrelated structure. A real change of electronic state at a given structure shows against its single point, and is then listed as a doubt."}, "known_errors": ["This sort of step missed our check against measurements. Against 4 measured apparent activation energies, of silanes with silica's OH and of water with Al–CH₃, with zero-point terms added, r²SCAN+rVV10 was off by 0.27 eV on average (31% of their mean size), and too low in 2. On the same structures the error was 0.26 eV (30%) in HSE06-D3(BJ), 0.28 eV (33%) in rev-vdW-DF2, 0.48 eV (56%) in RPBE. Of 5 differences over 0.3 eV between those cases, r²SCAN+rVV10 had the right sign in 3, and was off by 0.45 eV (55%) on average. One reference was measured in supercritical CO₂, and one is our slope through two measured rates. No barrier of a metal precursor, or on a nitride, was checked. As a rough test of energies, one molecule's ligand exchanges in r²SCAN+rVV10 released this share of a whole cycle's measured heat, which includes the film's condensation: 72% for Al₂O₃.", "In 97 random steps of this kind, searched with one potential, a second search with twice the tries found a path more than 0.1 eV lower, or one with no barrier, in 16, where barriers averaged 0.9 eV. Three slower ones hadn't ended, and neither search can find a mechanism that wasn't among its routes.", "On our structures, mostly of non-metals, VASP's single points repeated 133 of r²SCAN+rVV10's barriers to 0.008 eV on average (1% of their mean size), and 159 reaction energies to 0.012 eV (1%). A finer k-mesh moved such values by under 0.01 eV on average (under 1%), and by 0.17 eV at most.", "Energies are electronic ones, extrapolated to no smearing, with no zero-point, thermal or entropy terms and no spin–orbit coupling. They hold for this slab and coverage, and the slab's size wasn't varied for this case."], "doubts": ["Some of these results are doubtful; see the notes after them."], "reacting_bonds": {"site_and_mechanism": "at an OH bonded to one Ti, with that group's own hydrogen", "bonds_to_form": ["H124–N159", "Ti126–O115"], "bonds_to_break": ["O115–H124"], "bonds_free_to_break_or_stay": ["Ti126–N159"]}, "outcome": "Two saddles were found on the path. The path's largest rise is from intermediate 1 to the products apart.", "values": [{"quantity": "barrier", "definition": "The energy of saddle 2 less that of intermediate 1. It's the path's largest rise from a minimum to a later saddle.", "eV": {"r²SCAN+rVV10": 0.19, "HSE06-D3(BJ)": 0.27, "rev-vdW-DF2": 0.23, "RPBE": 0.39}, "agreement": "The slab's 3 methods with dispersion span 0.08 eV, or 42% of r²SCAN+rVV10's value.", "zero_point_term_to_add_eV": {"r²SCAN+rVV10": -0.02}}, {"quantity": "reverse barrier", "definition": "The energy of saddle 1 less that of intermediate 1. It's the largest such rise on the way back from the path's end.", "eV": {"r²SCAN+rVV10": 0.38, "HSE06-D3(BJ)": 0.4, "rev-vdW-DF2": 0.36, "RPBE": 0.33}, "agreement": "The slab's 3 methods with dispersion span 0.04 eV, or 11% of r²SCAN+rVV10's value.", "zero_point_term_to_add_eV": {"r²SCAN+rVV10": -0.14}}, {"quantity": "largest rise", "definition": "Each method's own largest rise from one state to a later one, between the reactants and the products, among the states that it calculated. In r²SCAN+rVV10 it's from intermediate 1 to the products apart.", "eV": {"r²SCAN+rVV10": 0.38, "HSE06-D3(BJ)": 0.4, "rev-vdW-DF2": 0.35, "RPBE": 0.43}, "agreement": "The slab's 3 methods with dispersion span 0.05 eV, or 13% of r²SCAN+rVV10's value."}, {"quantity": "reaction energy", "definition": "The energy of the products apart less that of the surface before the step. It's negative where the step releases energy. The surface after was relaxed from this path's end, and may not be in its lowest form.", "eV": {"r²SCAN+rVV10": -0.04, "HSE06-D3(BJ)": -0.02, "rev-vdW-DF2": -0.05, "RPBE": -0.9}, "agreement": "The slab's 3 methods with dispersion agree on the sign, and span 0.03 eV. RPBE, without dispersion, has the same sign as r²SCAN+rVV10."}, {"quantity": "reaction energy to the lowest product found", "definition": "The same equation's energy, to the lowest product of a separate search over sites and conformers, which a learned potential proposed and DFT relaxed. No path to that product was calculated. This case's series take this value. Its route or site, before it relaxed: at an OH bonded to one Ti, with that group's own hydrogen. In it O118 is bonded to Ti104 and Ti126; Ti126 is bonded to O118, O119, N159 and N129.", "eV": {"r²SCAN+rVV10": -0.22, "HSE06-D3(BJ)": -0.2, "rev-vdW-DF2": -0.2, "RPBE": -1.13}, "agreement": "The slab's 3 methods with dispersion agree on the sign, and span 0.02 eV, or 9% of r²SCAN+rVV10's value. RPBE, without dispersion, has the same sign as r²SCAN+rVV10."}, {"quantity": "reaction energy before anything leaves", "definition": "The energy of the path's end less that of the surface before the step.", "eV": {"r²SCAN+rVV10": -0.31, "HSE06-D3(BJ)": -0.16, "rev-vdW-DF2": -0.21, "RPBE": 0.21}, "agreement": "The slab's 3 methods with dispersion agree on the sign, and span 0.15 eV, or 48% of r²SCAN+rVV10's value. RPBE, without dispersion, has the opposite sign to r²SCAN+rVV10.", "zero_point_term_to_add_eV": {"r²SCAN+rVV10": 0.06}}, {"quantity": "desorption energy of what leaves", "definition": "The energy of the products apart less that of the path's end. It includes the surface's relaxation afterwards, and no barrier to it was searched for.", "eV": {"r²SCAN+rVV10": 0.27, "HSE06-D3(BJ)": 0.14, "rev-vdW-DF2": 0.16, "RPBE": -1.11}, "agreement": "The slab's 3 methods with dispersion agree on the sign, and span 0.13 eV, or 48% of r²SCAN+rVV10's value. RPBE, without dispersion, has the opposite sign to r²SCAN+rVV10."}], "rate_constants": {"about": "log₁₀ of rates in s⁻¹ over one saddle at one site, by harmonic transition-state theory. Each takes its method's energies, and r²SCAN+rVV10's quantum vibrations of the atoms that the zero-point terms cover, with those under 50 cm⁻¹ raised to that. The spread is that of the methods with dispersion. It isn't the whole error, since tunnelling, other paths, anharmonic motion and the other atoms' entropy are left out. None is given where a barrier is too low for the theory, or from a molecule that the method binds by under 3kT. They haven't been checked against measurements, and aren't rates of growth or etching.", "tables": [{"of": "Backwards from intermediate 1 over saddle 1. The molecule can desorb instead, so this doesn't rank gases by how readily they react.", "rates": [{"celsius": 100, "log10_per_second": {"r²SCAN+rVV10": 9.5, "HSE06-D3(BJ)": 9.2, "rev-vdW-DF2": 9.7, "RPBE": null}, "spread_in_decades": 0.5}, {"celsius": 200, "log10_per_second": {"r²SCAN+rVV10": 10.2, "HSE06-D3(BJ)": 10.0, "rev-vdW-DF2": 10.3, "RPBE": null}, "spread_in_decades": 0.3}, {"celsius": 300, "log10_per_second": {"r²SCAN+rVV10": 10.7, "HSE06-D3(BJ)": 10.5, "rev-vdW-DF2": 10.8, "RPBE": null}, "spread_in_decades": 0.3}, {"celsius": 400, "log10_per_second": {"r²SCAN+rVV10": 11.0, "HSE06-D3(BJ)": 10.9, "rev-vdW-DF2": 11.1, "RPBE": null}, "spread_in_decades": 0.2}]}]}, "states": {"about": "All of these are r²SCAN+rVV10's, unless a key names another method. An atom's number is its place in the cell, and a bonded neighbour is any atom within about 1.3 times the sum of the covalent radii, which at a saddle can be a mere contact. Energies count from the surface before the step, with any arriving gas far away. An imaginary wavenumber is from DFT's curvature along a direction that the optimiser's model gave, so its size is a lower limit. A slab's gap and edges are those of the whole thin slab at its k-points, surface states and underside included, so they aren't the material's own. Those points omit Γ, so they can overstate even the slab's gap, and serve only to compare states. Where a molecule has no bound empty level, its LUMO is a state of its box. The dipole is the whole cell's, and is positive where its positive end is on top.", "in_order": [{"state": "the surface before the step", "is": "a minimum", "energy_eV": 0.0, "lengths_Å": {"H124–N159": 5.97, "Ti126–O115": 4.54, "O115–H124": 0.98, "Ti126–N159": 1.88}, "bonded_neighbours_Å": {"O115": "H124 0.98, Ti103 1.84", "H124": "O115 0.98", "Ti126": "N159 1.88, N144 1.88, N129 1.89, O119 1.97", "N159": "C158 1.45, C160 1.46, Ti126 1.88"}, "bader_charges_e": {"O115": -1.18, "H124": 0.62, "Ti126": 2.07, "N159": -1.19}, "gap_eV": {"r²SCAN+rVV10": 0.93, "HSE06-D3(BJ)": 1.85}, "band_edges_from_the_vacuum_eV": {"r²SCAN+rVV10": {"highest_filled": -5.19, "lowest_empty": -4.26}, "HSE06-D3(BJ)": {"highest_filled": -5.8, "lowest_empty": -3.95}}, "dipole_e_Å": 0.46}, {"state": "the path's start", "is": "a minimum", "energy_eV": -0.05, "lengths_Å": {"H124–N159": 1.66, "Ti126–O115": 3.64, "O115–H124": 1.04, "Ti126–N159": 1.98}, "bonded_neighbours_Å": {"O115": "H124 1.04, Ti103 1.81", "H124": "O115 1.04", "Ti126": "N144 1.88, N129 1.88, N159 1.98, O119 1.89", "N159": "C158 1.47, C160 1.47, Ti126 1.98"}, "bader_charges_e": {"O115": -1.18, "H124": 0.6, "Ti126": 2.1, "N159": -1.21}, "gap_eV": {"r²SCAN+rVV10": 1.37, "HSE06-D3(BJ)": 2.3}, "dipole_e_Å": 0.75}, {"state": "saddle 1", "is": "a saddle", "energy_eV": -0.04, "lengths_Å": {"H124–N159": 1.51, "Ti126–O115": 3.6, "O115–H124": 1.09, "Ti126–N159": 2.01}, "angles_deg": {"O115–H124–N159": 175, "Ti126–N159–H124": 100, "H124–O115–Ti126": 30, "N159–Ti126–O115": 45}, "imaginary_wavenumber_per_cm": 174, "bonded_neighbours_Å": {"O115": "H124 1.09, Ti103 1.79", "H124": "O115 1.09", "Ti126": "O119 1.87, N129 1.88, N144 1.88, N159 2.01", "N159": "C158 1.47, C160 1.48, Ti126 2.01"}, "bader_charges_e": {"O115": -1.16, "H124": 0.59, "Ti126": 2.1, "N159": -1.21}, "gap_eV": {"r²SCAN+rVV10": 1.57, "HSE06-D3(BJ)": 2.51}, "dipole_e_Å": 0.83}, {"state": "intermediate 1", "is": "a minimum", "energy_eV": -0.42, "lengths_Å": {"H124–N159": 1.04, "Ti126–O115": 3.78, "O115–H124": 1.9, "Ti126–N159": 2.16}, "bonded_neighbours_Å": {"O115": "Ti103 1.69", "H124": "N159 1.04", "Ti126": "O119 1.82, N129 1.87, N144 1.87, N159 2.16", "N159": "H124 1.04, C158 1.49, C160 1.49, Ti126 2.16"}, "bader_charges_e": {"O115": -1.06, "H124": 0.45, "Ti126": 2.09, "N159": -1.16}, "gap_eV": {"r²SCAN+rVV10": 2.16, "HSE06-D3(BJ)": 3.15}, "dipole_e_Å": 1.23}, {"state": "saddle 2", "is": "a saddle", "energy_eV": -0.23, "lengths_Å": {"H124–N159": 1.03, "Ti126–O115": 2.79, "O115–H124": 2.22, "Ti126–N159": 2.22}, "angles_deg": {"O115–H124–N159": 115, "Ti126–N159–H124": 95, "H124–O115–Ti126": 59, "N159–Ti126–O115": 67}, "imaginary_wavenumber_per_cm": 37, "bonded_neighbours_Å": {"O115": "Ti103 1.71", "H124": "N159 1.03", "Ti126": "O119 1.85, N129 1.88, N144 1.88, N159 2.22", "N159": "H124 1.03, C158 1.49, C160 1.50, Ti126 2.22"}, "bader_charges_e": {"O115": -1.09, "H124": 0.43, "Ti126": 2.11, "N159": -1.13}, "gap_eV": {"r²SCAN+rVV10": 1.87, "HSE06-D3(BJ)": 2.84}, "dipole_e_Å": 1.1}, {"state": "the path's end", "is": "a minimum", "energy_eV": -0.31, "lengths_Å": {"H124–N159": 1.02, "Ti126–O115": 2.18, "O115–H124": 2.16, "Ti126–N159": 2.31}, "bonded_neighbours_Å": {"O115": "Ti103 1.77, Ti126 2.18", "H124": "N159 1.02", "Ti126": "N144 1.89, N129 1.92, N159 2.31, O119 1.89, O115 2.18", "N159": "H124 1.02, C158 1.49, C160 1.50, Ti126 2.31"}, "bader_charges_e": {"O115": -1.16, "H124": 0.42, "Ti126": 2.14, "N159": -1.11}, "gap_eV": {"r²SCAN+rVV10": 1.43, "HSE06-D3(BJ)": 2.36}, "dipole_e_Å": 0.91}, {"state": "the surface after the step", "is": "a minimum", "lengths_Å": {"Ti126–O115": 1.91}, "bonded_neighbours_Å": {"O115": "Ti103 1.81, Ti126 1.91", "Ti126": "N129 1.86, N144 1.88, O119 1.88, O115 1.91"}, "bader_charges_e": {"O115": -1.18, "Ti126": 2.13}, "gap_eV": {"r²SCAN+rVV10": 1.26, "HSE06-D3(BJ)": 2.18}, "band_edges_from_the_vacuum_eV": {"r²SCAN+rVV10": {"highest_filled": -5.37, "lowest_empty": -4.11}, "HSE06-D3(BJ)": {"highest_filled": -5.97, "lowest_empty": -3.79}}, "dipole_e_Å": 0.57}, {"state": "the leaving gas", "is": "a molecule of C₄H₁₁N", "lengths_Å": {"H124–N159": 1.02}, "bonded_neighbours_Å": {"H124": "N159 1.02", "N159": "H124 1.02, C160 1.45, C158 1.46"}, "bader_charges_e": {"H124": 0.33, "N159": -1.04}, "homo_lumo_gap_eV": {"r²SCAN+rVV10": 5.15, "HSE06-D3(BJ)": 5.58}}]}, "structures": {"about": "Positions in Å of the reacting groups and the atoms that hold them, with the vacuum along +z. The slab is periodic in its plane, so two bonded atoms may be printed a cell apart. The minima and saddles are r²SCAN+rVV10's.", "the path's start": "Ti103 3.76 6.11 15.53; O115 3.91 5.13 17.04; O119 7.37 5.11 17.06; H124 4.47 5.49 17.84; Ti126 7.03 5.32 18.90; N129 8.41 6.41 19.60; N144 7.07 3.66 19.79; C157 2.84 6.15 19.97; C158 4.28 5.71 20.21; N159 5.24 6.12 19.17; C160 5.21 7.57 18.88; C161 5.47 8.47 20.08; H162 2.73 7.24 20.01; H163 2.21 5.73 20.76; H164 2.46 5.80 19.01; H165 4.62 6.08 21.19; H166 4.32 4.62 20.26; H167 5.96 7.77 18.11; H168 4.25 7.83 18.43; H169 6.43 8.25 20.55; H170 5.49 9.52 19.75; H171 4.69 8.38 20.84", "saddle 1": "Ti103 3.76 6.11 15.54; O115 3.92 5.16 17.05; O119 7.37 5.10 17.06; H124 4.50 5.53 17.89; Ti126 7.01 5.30 18.88; N129 8.37 6.38 19.60; N144 7.04 3.63 19.77; C157 2.81 6.13 19.97; C158 4.25 5.67 20.17; N159 5.18 6.09 19.11; C160 5.17 7.55 18.87; C161 5.46 8.42 20.08; H162 2.71 7.22 20.03; H163 2.18 5.70 20.75; H164 2.42 5.81 19.00; H165 4.61 6.01 21.15; H166 4.27 4.58 20.19; H167 5.91 7.76 18.08; H168 4.20 7.83 18.44; H169 6.43 8.18 20.52; H170 5.48 9.47 19.78; H171 4.70 8.31 20.85", "saddle 2": "Ti103 3.82 6.12 15.57; O115 4.15 5.20 16.98; O119 7.22 5.17 17.00; H124 4.48 7.21 17.88; Ti126 6.40 5.72 18.56; N129 7.80 6.68 19.35; N144 6.23 4.23 19.70; C157 2.27 7.33 19.16; C158 3.58 6.68 19.58; N159 4.77 7.21 18.86; C160 5.07 8.65 19.13; C161 4.81 9.13 20.55; H162 2.27 8.41 19.31; H163 1.45 6.91 19.75; H164 2.06 7.13 18.11; H165 3.76 6.78 20.65; H166 3.53 5.61 19.36; H167 6.11 8.82 18.85; H168 4.46 9.26 18.45; H169 5.32 8.52 21.30; H170 5.19 10.15 20.64; H171 3.75 9.14 20.79", "the path's end": "Ti103 3.85 6.12 15.59; O115 4.33 5.27 17.07; O119 7.15 5.14 16.97; H124 4.14 7.22 17.97; Ti126 6.01 5.61 18.41; N129 7.38 6.62 19.30; N144 5.95 4.11 19.54; C157 1.90 7.23 19.21; C158 3.21 6.59 19.63; N159 4.41 7.17 18.96; C160 4.64 8.62 19.28; C161 4.37 9.04 20.72; H162 1.84 8.28 19.48; H163 1.06 6.71 19.68; H164 1.76 7.14 18.13; H165 3.37 6.64 20.71; H166 3.20 5.53 19.36; H167 5.67 8.84 18.99; H168 4.00 9.22 18.63; H169 4.92 8.44 21.44; H170 4.69 10.08 20.83; H171 3.31 9.00 20.96"}, "notes_on_the_results": {"doubts": ["The step draws O119 and O115, which are to hold Ti126, from 4.1 to 3.1 Å apart. Its energies include any strain of that, and may be far lower at a closer pair.", "The barrier counts from intermediate 1, in which a bond has already changed, and which lies 0.42 eV below the surface from which the reaction energy counts."]}, "run_times": ["search for the lowest product with the learned potential PET-MAD and D3(BJ), 2 runs (171 to 187 atoms): 839 to 1,409 s each on 16 vCPUs (AMD EPYC, Intel Xeon).", "first guesses at the step's saddles with the learned potential PET-MAD and D3(BJ), 2 runs (171 to 187 atoms): 1,043 to 1,344 s each on 16 vCPUs (AMD EPYC, Intel Xeon).", "relaxations with a learned potential, and not DFT, 2 runs (155 to 171 atoms): 30 to 79 s each on one shared H100.", "checks of the proposed structures with the learned potential PET-MAD and D3(BJ), 3 runs (171 to 187 atoms): 180 to 444 s each on 8 vCPUs (AMD EPYC, Intel Xeon).", "r²SCAN+rVV10 relaxation in our DFT code, with the learned potential PET-MAD choosing the steps, 11 runs (126 to 171 atoms): 88 to 493 s each on 16 vCPUs (AMD EPYC, Intel Xeon).", "r²SCAN+rVV10 single point in our DFT code, with a search for lower electronic states, 16 runs (126 to 171 atoms): 220 to 1,950 s each on 16 vCPUs (AMD EPYC, AMD EPYC 9755, Intel Xeon).", "r²SCAN+rVV10 relaxation of a molecule in our DFT code, with the learned potential PET-MAD choosing the steps (61 atoms): 86 s on 16 vCPUs (AMD EPYC).", "r²SCAN+rVV10 single point of a molecule in our DFT code, with a search for lower electronic states (61 atoms): 50 s on 16 vCPUs (AMD EPYC).", "search for the step's paths with the learned potential PET-MAD and D3(BJ) (171 atoms): 5,682 s on 16 vCPUs (Intel Xeon).", "searches for saddles and their ends with a learned potential, and not DFT, 3 runs (171 atoms): 38 to 434 s each on one shared H100.", "turning groups about their bonds, with no energies: 3 s on 4 vCPUs (AMD EPYC).", "r²SCAN+rVV10 search for saddles and their ends in our DFT code, with the learned potential PET-MAD choosing the steps (171 atoms): 6,681 s on 16 vCPUs (AMD EPYC).", "r²SCAN+rVV10 relaxation of a molecule in our DFT code, with the learned potential PET-MAD choosing the steps, 2 runs (16 atoms): 37 to 79 s each on 8 vCPUs (AMD EPYC, Intel Xeon).", "r²SCAN+rVV10 single point of a molecule in our DFT code, with a search for lower electronic states, 2 runs (16 atoms): 39 to 42 s each on 8 vCPUs (AMD EPYC).", "rev-vdW-DF2 single point in our DFT code, with a search for lower electronic states, 2 runs (155 to 171 atoms): 262 to 472 s each on 16 vCPUs (AMD EPYC, Intel Xeon).", "RPBE single point in our DFT code, with a search for lower electronic states, 2 runs (155 to 171 atoms): 164 to 604 s each on 16 vCPUs (AMD EPYC, Intel Xeon).", "a run of our DFT code that needed more memory, 3 runs (155 atoms): 332 to 2,291 s each on 16 vCPUs (AMD EPYC, AMD EPYC 9755).", "HSE06-D3(BJ) single point in our DFT code, with a search for lower electronic states (155 atoms): 1,708 s on 32 vCPUs (Intel Xeon).", "ωB97M-V single point in our DFT code, with a search for lower electronic states (155 atoms): 3,149 s on 32 vCPUs (AMD EPYC).", "rev-vdW-DF2 single point of a molecule in our DFT code, with a search for lower electronic states (16 atoms): 25 s on 8 vCPUs (AMD EPYC).", "RPBE single point of a molecule in our DFT code, with a search for lower electronic states (16 atoms): 19 s on 8 vCPUs (AMD EPYC).", "HSE06-D3(BJ) single point of a molecule in our DFT code, with a search for lower electronic states (16 atoms): 35 s on 8 vCPUs (AMD EPYC).", "HSE06-D3(BJ) single point in our DFT code, with a search for lower electronic states (171 atoms): 45 s on one H100.", "rev-vdW-DF2 single points on 6 structures in our DFT code, with a search for lower electronic states (171 atoms): 1,419 s on 16 vCPUs (Intel Xeon 6975P-C).", "RPBE single points on 6 structures in our DFT code, with a search for lower electronic states (171 atoms): 2,741 s on 16 vCPUs (AMD EPYC).", "HSE06-D3(BJ) single points on 6 structures in our DFT code, with a search for lower electronic states (171 atoms): 14,624 s on 32 vCPUs (Intel Xeon).", "r²SCAN+rVV10 force constants by finite differences in our DFT code, 7 runs (155 to 171 atoms): 928 to 6,285 s each on 16 vCPUs (AMD EPYC, AMD EPYC 9755, Intel Xeon, Intel Xeon 6975P-C).", "r²SCAN+rVV10 force constants by finite differences in our DFT code (16 atoms): 297 s on 8 vCPUs (AMD EPYC)."]}